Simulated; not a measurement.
{"formula": "(NH4)4(HTeOF3)(HTeSO5F3)(SO4)", "space_group": "P1", "property": "Bader charges", "method": {"name": "r²SCAN+rVV10, with Bader's analysis of the density", "program": "our DFT code", "known_error": "In our tests on over 100 crystals, our DFT code's and VASP's mean charges of an element differed by 0.01 e in the median, and by about 0.3 e at most, in perchlorates, where our DFT code's match a calculation with all the electrons."}, "notes": ["Sites are numbered by element in the order of the structure's list, and are given only where an element's atoms differ by 0.05 e or more.", "A Bader charge is not an oxidation state: in a salt it's usually smaller, and in an alloy it also counts how the atoms share the space.", "Our own script averages the atoms' charges, and gives any maximum of the density on a bond between two like atoms of a non-metal or metalloid to those atoms.", "The values leave out spin–orbit coupling.", "The remaining notes are on the crystal's structure and ground state.", "In a crystal of molecules, the gap in r²SCAN+rVV10 was typically 35 to 45% narrower than by G₀W₀ in our tests.", "With spin–orbit coupling a gap in r²SCAN+rVV10 is usually too narrow, so it needn't be nearer the real one than the gap without."], "structure": {"cell": {"a": 6.918, "b": 7.445, "c": 8.442, "alpha": 78.51, "beta": 89.6, "gamma": 73.55}, "sites": [["N", "1a", 0, 0, 0], ["N", "1a", 0.0538, 0.9603, 0.4811], ["N", "1a", 0.5386, 0.5809, 0.5087], ["N", "1a", 0.6059, 0.5425, 0.0115], ["H", "1a", 0.0036, 0.0617, 0.5496], ["H", "1a", 0.1119, 0.8913, 0.0681], ["H", "1a", 0.078, 0.8241, 0.5486], ["H", "1a", 0.0526, 0.1148, 0.9521], ["H", "1a", 0.1369, 0.4602, 0.9724], ["H", "1a", 0.186, 0.9752, 0.4317], ["H", "1a", 0.4032, 0.574, 0.5564], ["H", "1a", 0.49, 0.6498, 0.9467], ["H", "1a", 0.5189, 0.7105, 0.4314], ["H", "1a", 0.5527, 0.431, 0.0685], ["H", "1a", 0.5905, 0.4674, 0.4527], ["H", "1a", 0.6421, 0.5673, 0.6011], ["H", "1a", 0.6707, 0.5934, 0.0952], ["H", "1a", 0.7112, 0.4995, 0.9295], ["H", "1a", 0.7852, 0.7782, 0.7432], ["H", "1a", 0.9441, -0.0481, 0.9095], ["H", "1a", 0.8855, 0.0399, 0.0762], ["H", "1a", 0.9456, 0.9833, 0.3897], ["Te", "1a", 0.1227, 0.466, 0.2585], ["Te", "1a", 0.4934, 0.0675, 0.7419], ["S", "1a", 0.033, 0.4314, 0.6906], ["S", "1a", 0.5543, 0.1201, 0.3209], ["O", "1a", -0.0082, 0.3098, 0.5862], ["O", "1a", 0.1476, 0.5583, 0.6062], ["O", "1a", 0.1508, 0.309, 0.8412], ["O", "1a", 0.1184, 0.5645, 0.0329], ["O", "1a", 0.427, 0.2765, 0.1879], ["O", "1a", 0.4381, 0.9871, 0.3868], ["O", "1a", 0.5992, 0.2126, 0.4515], ["O", "1a", 0.7394, 0.0252, 0.2515], ["O", "1a", 0.7663, 0.9143, 0.7502], ["O", "1a", 0.8388, 0.5513, 0.7401], ["F", "1a", -0.0028, 0.2805, 0.1959], ["F", "1a", 0.2142, 0.7033, 0.2568], ["F", "1a", 0.4136, 0.824, 0.7423], ["F", "1a", 0.4759, 0.9821, 0.9672], ["F", "1a", 0.6161, 0.2487, 0.8084], ["F", "1a", 0.8458, 0.6253, 0.2564]], "relaxed_in": "r²SCAN+rVV10", "starting_structure": "a calculated one from the Materials Project"}, "values": {"mean_charges_e": {"N": -1.18, "H": 0.53, "Te": 2.64, "S": 4.06, "O": -1.38, "F": -0.73}, "charges_of_unlike_sites_e": {"H1": 0.51, "H2": 0.51, "H3": 0.5, "H4": 0.51, "H5": 0.64, "H6": 0.51, "H7": 0.51, "H8": 0.5, "H9": 0.51, "H10": 0.52, "H11": 0.5, "H12": 0.52, "H13": 0.5, "H14": 0.52, "H15": 0.66, "H16": 0.5, "H17": 0.53, "H18": 0.52, "O1": -1.43, "O2": -1.43, "O3": -1.4, "O4": -1.22, "O5": -1.38, "O6": -1.43, "O7": -1.42, "O8": -1.41, "O9": -1.23, "O10": -1.42, "F1": -0.74, "F2": -0.75, "F3": -0.76, "F4": -0.7, "F5": -0.73, "F6": -0.73}, "mean_basin_volumes_Å3": {"N": 15.4, "H": 2.5, "Te": 15.6, "S": 3.5, "O": 16.1, "F": 16.4}}, "ground_state": {"method": "r²SCAN+rVV10", "program": "our DFT code", "energy_above_hull_meV_per_atom": 0, "magnetic_order": "none"}, "run_times": {"this_property": ["Our DFT code, r²SCAN+rVV10 single point with Bader charges (42 atoms, 112 k-points): 56 s on 16 vCPUs (AMD EPYC)."]}}